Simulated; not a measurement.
{"formula": "MoNi15Zn4", "space_group": "P4/mmm", "property": "electric field gradients and quadrupole couplings", "method": {"name": "r²SCAN", "program": "our DFT code", "known_error": "In our tests on 74 crystals, none a known magnet or with a U, 83 quadrupole couplings lay typically 10% from the measured ones, but small ones can be far off, and in four salts with nearly degenerate d orbitals Fe's Mössbauer splittings were mostly 1.6 to 3 times too large."}, "notes": ["The gradients are for atoms at rest. Vzz is the tensor's principal value of largest size. A coupling is the size of eQVzz/h, for the isotope's tabulated quadrupole moment Q (Stone, IAEA, INDC(NDS)-0833, 2021). A site's number counts its element's sites in the structure's order.", "The gradients are those of the magnetic state, whose order, uneven filling of the orbitals or slight distortion can give a site a gradient or an asymmetry that the structure's symmetry forbids. Where it makes a site's atoms differ, the largest is given. An NQR line leaves out the hyperfine field of that order, which would split it.", "The remaining notes are on the crystal's structure and ground state.", "r²SCAN can give a metal moments that are too large, or that the real one lacks, and can choose the wrong order."], "caution": "Some of these results are doubtful; see the notes after them.", "structure": {"cell": {"a": 3.549, "c": 17.656}, "sites": [["Mo", "1a", 0, 0, 0], ["Ni", "1c", 0.5, 0.5, 0], ["Ni", "2e", 0, 0.5, 0.5], ["Ni", "2h", 0.5, 0.5, 0.2012], ["Ni", "2h", 0.5, 0.5, 0.4004], ["Ni", "4i", 0, 0.5, 0.1004], ["Ni", "4i", 0, 0.5, 0.3011], ["Zn", "2g", 0, 0, 0.2027], ["Zn", "2g", 0, 0, 0.4007]], "relaxed_in": "r²SCAN", "starting_structure": "a calculated one from the Alexandria database"}, "values": {"sites": {"Mo": {"Vzz_1e21_V_per_m2": 2.45, "asymmetry": 0.0, "isotope": "95Mo", "quadrupole_coupling_size_MHz": 1.3, "highest_NQR_line_MHz": 0.39}, "Ni1": {"Vzz_1e21_V_per_m2": -3.76, "asymmetry": 0.0, "isotope": "61Ni", "quadrupole_coupling_size_MHz": 14.7, "highest_NQR_line_MHz": 7.37}, "Ni2": {"Vzz_1e21_V_per_m2": -0.7, "asymmetry": 0.27, "isotope": "61Ni", "quadrupole_coupling_size_MHz": 2.74, "highest_NQR_line_MHz": 1.39}, "Ni3": {"Vzz_1e21_V_per_m2": 0.1, "asymmetry": 0.0, "isotope": "61Ni", "quadrupole_coupling_size_MHz": 0.377, "highest_NQR_line_MHz": 0.188}, "Ni4": {"Vzz_1e21_V_per_m2": -0.43, "asymmetry": 0.0, "isotope": "61Ni", "quadrupole_coupling_size_MHz": 1.67, "highest_NQR_line_MHz": 0.836}, "Ni5": {"Vzz_1e21_V_per_m2": -2.44, "asymmetry": 0.2, "isotope": "61Ni", "quadrupole_coupling_size_MHz": 9.54, "highest_NQR_line_MHz": 4.8}, "Ni6": {"Vzz_1e21_V_per_m2": -0.23, "asymmetry": 0.9, "isotope": "61Ni", "quadrupole_coupling_size_MHz": 0.905, "highest_NQR_line_MHz": 0.51}, "Zn1": {"Vzz_1e21_V_per_m2": 0.27, "asymmetry": 0.0, "Vzz_axis": "along c", "isotope": "67Zn", "quadrupole_coupling_size_MHz": 0.806, "highest_NQR_line_MHz": 0.242}, "Zn2": {"Vzz_1e21_V_per_m2": 0.1, "asymmetry": 0.0, "Vzz_axis": "along c", "isotope": "67Zn", "quadrupole_coupling_size_MHz": 0.285, "highest_NQR_line_MHz": 0.086}}}, "ground_state": {"method": "r²SCAN", "program": "our DFT code", "energy_above_hull_meV_per_atom": 13, "magnetic_order": "antiferromagnetic", "kind_of_order_is_decided_in_this_method": false}, "notes_on_the_results": {"notes": ["At Zn2, a coarser mesh of k-points changes the gradient by 12%.", "The gradient at Ni1, Ni2, Ni3, Ni4, Ni5 and Ni6 is less sure than the known error says. In our repeats of gradients over 0.3 × 10²¹ V/m² that passed our other checks, our DFT code's and VASP's sizes differed by over a quarter at 17 of 48 sites of Ni and 12 of 44 of Ir, against 4% of all others.", "At Mo, Ni1, Ni2, Ni3, Ni4, Ni5 and Ni6, a coarser mesh of k-points may change the gradient by up to a quarter, or by 0.04 × 10²¹ V/m² where it is small.", "Where the asymmetry is near 1, Vzz's sign and axis say little.", "The remaining notes are on the crystal's structure and ground state.", "The magnetic order is undecided, since the lowest states are too close to rank with confidence."]}, "run_times": {"this_property": ["Our DFT code, r²SCAN single point with electric field gradients, 2 runs (40 atoms, spin-polarised): 69 s (200 k-points) and 2.0 min (128 k-points) on 16 vCPUs."]}}